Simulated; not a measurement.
{"formula": "Cs2HgF4", "space_group": "I4/mmm", "property": "refractive index and optical absorption", "method": {"name": "r²SCAN by independent particles, moved to HSE06's gap, without excitons, local fields, phonons or spin–orbit coupling", "program": "dft", "known_error": "In our tests on 54 crystals with direct gaps over 1.2 eV, it missed the refractive index measured below the gap by 3% on average, while Abbe numbers were about a quarter too high, and absorption near the edge was often only half the measured."}, "notes": ["If p, d or f levels of Hg form a band edge, spin–orbit coupling mixes them, which can brighten a weak or forbidden transition, though not one that parity forbids, and can shrink the spread between polarisations.", "The onsets share the error of HSE06's gap. In our tests on 150 semiconductors to which it gave 1 to 4 eV, HSE06 missed the measured gap by 0.3 eV on average, and was up to about 1 eV too narrow in ionic ones.", "Coordinates of k are in the reciprocal axes of the conventional cell.", "The remaining notes are on the crystal's structure and ground state.", "The gap of a halide in r²SCAN is typically 25 to 35% too narrow, by our tests.", "With spin–orbit coupling a gap in r²SCAN is usually too narrow, so it needn't be nearer the real one than the gap without."], "caution": "Some of these results are doubtful; see the notes after them.", "structure": {"cell": {"a": 4.646, "c": 14.506}, "sites": [["Cs", "4e", 0, 0, 0.3569], ["Hg", "2a", 0, 0, 0], ["F", "4c", 0, 0.5, 0], ["F", "4e", 0, 0, 0.1545]], "relaxed_in": "r²SCAN", "starting_structure": "a calculated one from the Materials Project"}, "values": {"refractive_index_at_long_wavelengths": 1.59, "electronic_permittivity": 2.53, "refractive_index_at_589_nm": 1.61, "birefringence_at_long_wavelengths": 0.003, "birefringence_at_589_nm": 0.001, "abbe_number": 44, "onset_of_direct_absorption_at_1_per_μm_eV": 5.27, "onset_above_band_gap_eV": 1.47, "onset_of_direct_absorption_at_10_per_μm_eV": 5.34, "direct_absorption_at_589_nm_per_μm": 0, "efficiency_of_an_ideal_solar_cell_0.5_μm_thick_by_direct_absorption_percent": 0.0}, "ground_state": {"method": "r²SCAN", "program": "dft", "energy_above_hull_meV_per_atom": 0, "magnetic_order": "none"}, "notes_on_the_results": {"notes": ["Every transition is moved up by 1.28 eV, which makes the least direct gap 5.27 eV, as in HSE06. The band gap in HSE06 is 3.79 eV, and without phonons nothing is absorbed between the two.", "The transition across r²SCAN's least direct gap, at a point near k = (0.2, 0, 0), is weak: its Kane energy 2|p|²/m is 0.88 eV, as a mean over polarisations (1.3 across c and 0.00 along c). The first transition at that point whose mean Kane energy is 1 eV or more lies 1.05 eV higher. But absorption is strong just above that gap, so the transition across the least direct gap doesn't describe the edge.", "Some polarisation reaches 1 per μm at 5.27 eV, and at 5.85 eV all of them do, a spread of 0.58 eV. By axis, it is first reached at 5.27 eV across c and 5.85 eV along c.", "Up to 12 eV, the mean ε₂, smoothed, has peaks of 1.3 at 5.6 eV, 1.8 at 6.5 eV and 1.4 at 10.2 eV.", "Spin–orbit coupling, which is left out, narrows the least direct gap by 0.11 eV, and may move the onsets by as much."]}, "run_times": {"this_property": ["HSE06 single point with band energies (7 atoms, 75 k-points, bands at 5 k-points): 19 s on 16 vCPUs (AMD EPYC).", "r²SCAN single point with independent-particle optics, 2 runs (7 atoms, 100 k-points): 6 s (1 k-point for the optics, 16 empty bands) and 80 s (30 empty bands) on 4 vCPUs (AMD EPYC).", "Together these used 11 vCPU-minutes."]}}